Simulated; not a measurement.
{"fragment": "SiI4", "formula": "SiI4", "face": "TaSi₂(10-12)", "about": "Part of a network of reactions for the thermal atomic layer deposition of TaSi2 on itself. The slab was cut from the crystal at rev-vdW-DF2's lattice (a = 4.800, c = 6.586 Å), and is 7.6 Å thick, with its lowest 52% of atoms held and Si outermost. In rev-vdW-DF2 it had the lowest surface energy of 24 endings of 6 low-index faces that aren't polar, each in its smallest cell, at chemical potentials midway between those of the film's equilibria with its two neighbouring solids. In rev-vdW-DF2's tests of this slab with Cl, CO and an adatom, a finer k-mesh than the energies' moved an energy of adsorption by up to 0.009 eV (0.6%), a wider cell (where the site was the same) by 0.01 eV (0.7%), and more held layers by 0.06 eV (3.8%), where the percentages are of those energies' mean size.", "method": "Plane-wave PAW DFT. rev-vdW-DF2 made the structures and vibrations, from starts that learned potentials proposed, and r²SCAN+rVV10, optB88-vdW and RPBE are single points on those structures. optB88-vdW is close kin to rev-vdW-DF2, so their agreement shows little, and RPBE has no dispersion, so it binds large fragments too weakly. A star marks what is adsorbed. Each fragment is alone in its cell on a clean face, where a film that grows is crowded and rough. Energies are electronic, with no zero-point energy unless they say so. The slab is Ta27Si60, with its lowest 45 atoms held, in a cell of 1.53 nm² by 27.5 Å, with a dipole correction. Its k-mesh is 2×2 shifted for structures and 3×3 shifted for energies, which are extrapolated from a Gaussian smearing of 0.2 eV. Each energy had a search for lower electronic states. rev-vdW-DF2's also tested for a magnet, and the other methods have spin only where it found one. Free molecules and solids were relaxed in rev-vdW-DF2 too, in cells and meshes of their own, and each method has one cutoff for them and the slab. Atoms count as bonded within 1.22 times the sum of their covalent radii plus 0.1 Å, and hollows of different stacking aren't told apart. Wavenumbers are with the slab held still, so by the reduced mass the stretch of a bond to one of its atoms is too low, by up to about half where that atom is much the lighter.", "search": "The learned potential PET-MAD relaxed 112 starts, which were made by bringing the free molecule down onto the face, so a form that lies behind a barrier isn't among them. It then tried 96 changes to the lowest. Another learned potential relaxed 144 more starts. DFT relaxed 5 of the proposed structures.", "known_errors": ["Against 9 binding energies of H, O and small molecules on Ru, Rh and Ir, derived from measurements, the mean absolute error was 0.33 eV (29% of the mean size) in rev-vdW-DF2, 0.49 (43%) in r²SCAN+rVV10, 0.33 (29%) in optB88-vdW and 0.29 (25%) in RPBE. In rev-vdW-DF2, all of them were too strong. RPBE's error is mostly that of NH₃ and two alkanes, which it binds too weakly or not at all. In rev-vdW-DF2, 7 differences between them of over 0.2 eV (0.61 on average) were 25% off, and 100% had the right sign. So rev-vdW-DF2 missed our pass mark (0.2 eV and 25%, with differences under 50% off and 85% right in sign). Trends between faces are barely tested. No measured case had a halogen, a precursor or a large ligand, or was on Mo or a compound.", "A random 75 early fragments were searched again, about three times as hard and from another seed. In rev-vdW-DF2 that found a state over 0.1 eV lower (3% of a mean formation energy) in 6 of them, by at most 0.8 eV. The larger ones among them had had about 50 to 65 starts on PET-MAD, where later ones have 112."], "first_starts_that_became_something_else_on_PET-MAD": {"SiI2* + 2 I*": 14, "SiI3* + I*": 10, "SiI* + 3 I*": 1}, "adsorption_energy_eV": {"reaction": "SiI4(g) → SiI4*", "rev-vdW-DF2": -0.82, "r²SCAN+rVV10": -0.75, "optB88-vdW": -0.87, "RPBE": 0.4, "range": "1.27 eV, 179% of their mean size (0.12 eV without RPBE)", "signs": "differ, but only by RPBE's"}, "formation_energy_eV": {"reaction": "4 HI(g) + SiH4(g) → SiI4* + 4 H2(g)", "rev-vdW-DF2": -3.48, "r²SCAN+rVV10": -3.51, "optB88-vdW": -3.61, "RPBE": -1.92, "range": "1.69 eV, 54% of their mean size (0.13 eV without RPBE)", "signs": "agree"}, "desorption": {"about": "Whole, by detailed balance with an ideal gas, assuming that every collision sticks with no barrier, on 15 sites a nm². It may react sooner. The adsorbate's atoms vibrate harmonically on a rigid slab, with imaginary modes and those under 50 cm⁻¹ raised to that, which understates the entropy of what is loosely bound.", "°C": [200, 300, 400], "rev-vdW-DF2_zero_point_change_on_adsorbing_eV": 0.01, "free_energy_of_adsorption_at_10_Pa_eV": {"rev-vdW-DF2": [0.5, 0.76, 1.02], "r²SCAN+rVV10": [0.56, 0.82, 1.08], "optB88-vdW": [0.45, 0.71, 0.96]}, "log10_rate_constant_per_s": {"rev-vdW-DF2": [8.9, 10.2, 11.1], "r²SCAN+rVV10": [9.5, 10.7, 11.5], "optB88-vdW": [8.3, 9.7, 10.7], "range": [1.2, 1.0, 0.8]}, "unbound_at_this_structure_or_too_weakly_bound_for_a_rate_in": ["RPBE"]}, "in_rev-vdW-DF2": {"bonded": "I to 1 Si and 1 Ta", "bonds_to_the_slab_Å": {"I3–Ta(s)": [3.01], "I3–Si(s)": [3.09]}, "own_bonds_Å": {"I1–Si2": 2.49, "Si2–I3": 2.59, "Si2–I4": 2.5, "Si2–I5": 2.47}, "bader_charge_e": -0.1, "bader_charges_e": {"I1": -0.31, "Si2": 1.24, "I3": -0.29, "I4": -0.36, "I5": -0.38}, "work_function_eV": {"clean": 4.94, "with_it": 4.55}, "d_band_centre_of_the_bonded_atoms_when_clean_eV": 0.62, "largest_move_of_a_slab_atom_Å": 0.14, "wavenumbers_cm-1": "14 16 21 28 36 38 52 69 72 76 94 119 309 347 381", "poses_and_their_eV_above_it_on_the_structures_mesh": [["I to 1 Si and 1 Ta", 0.0], ["I to 1 Si and 1 Ta", 0.05], ["I to 1 Ta", 0.1], ["I to 1 Si and 1 Ta", 0.11]], "structure_Å": "I1 0.00 0.00 2.61; Si2 1.59 1.65 3.59; I3 1.26 3.85 2.27; I4 3.90 0.89 3.06; I5 1.36 2.15 5.99; Ta(s) 1.11 3.22 -0.67; Si(s) 2.03 5.76 -0.03"}, "doubts": ["Some of these results are doubtful; see the notes after them."], "notes_on_the_results": {"doubts": ["In DFT 1 of its 5 starts didn't stay whole, and the lowest of those became 4 I* + Si*, so this minimum may be a high and short-lived one, whose energy is no guide to how strongly the face binds it."]}, "run_times": ["a search for a fragment's poses with the learned potential PET-MAD (92 atoms): 1,293 s on 16 vCPUs (AMD EPYC).", "relaxations with a learned potential, and not DFT (92 atoms): 6 s on one shared H100.", "rev-vdW-DF2 relaxation of a slab, 6 runs (87 to 92 atoms): 36 to 561 s each on 16 vCPUs (AMD EPYC).", "rev-vdW-DF2 single point on a slab, with a search for lower electronic states, 3 runs (87 to 92 atoms): 43 to 578 s each on 16 vCPUs (AMD EPYC).", "r²SCAN+rVV10 single point on a slab, with a search for lower electronic states, 2 runs (87 to 92 atoms): 309 to 311 s each on 16 vCPUs (AMD EPYC).", "optB88-vdW single point on a slab, with a search for lower electronic states, 2 runs (87 to 92 atoms): 71 to 106 s each on 16 vCPUs (AMD EPYC).", "RPBE single point on a slab, with a search for lower electronic states, 2 runs (87 to 92 atoms): 67 to 91 s each on 16 vCPUs (AMD EPYC).", "rev-vdW-DF2 force constants of an adsorbate by finite differences in the DFT code (92 atoms): 594 s on 16 vCPUs (AMD EPYC)."]}